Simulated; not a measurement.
{"formula": "Tl2WF6", "space_group": "P2_1/c", "property": "a calculation that gave no result", "of": {"calculation": "magnetocrystalline anisotropy", "settings": {"functional": "r2SCAN", "self-consistent": false}}, "method": {"name": "magnetocrystalline anisotropy, for the crystal as relaxed in r²SCAN+U (U = 3 eV on W)", "program": "dft"}, "notes": ["The remaining notes are on the crystal's structure and ground state.", "The gap in r²SCAN+U may be too narrow, but a U on Mo or W can also open a gap in a crystal that is really a metal.", "The magnetic orders were compared without spin–orbit coupling, which is strong on W, and can change which is lowest.", "r²SCAN+U can choose the wrong magnetic order, or give one to a crystal that really has none."], "caution": "The crystal's structure or ground state is in some doubt; see the notes after the results.", "structure": {"cell": {"a": 6.219, "b": 7.797, "c": 7.965, "beta": 118.02}, "sites": [["Tl", "4e", 0.3186, 0.0622, 0.6883], ["W", "2a", 0, 0, 0], ["F", "4e", 0.1052, 0.0437, 0.2689], ["F", "4e", 0.1878, 0.7132, 0.5674], ["F", "4e", 0.3071, 0.1161, 0.0242]], "relaxed_in": "r²SCAN+U (U = 3 eV on W)", "starting_structure": "a calculated one from the Alexandria database"}, "ground_state": {"method": "r²SCAN+U", "program": "dft", "energy_above_hull_meV_per_atom": 0, "magnetic_order": "ferromagnetic", "kind_of_order_is_decided_in_this_method": false}, "notes_on_the_results": {"notes": ["The anisotropy is not settled, since second variation couldn't be solved, and self-consistent runs alone aren't made for an order of so low a symmetry. The finest k-mesh has 48 points, with a smearing of 0.05 eV.", "The remaining notes are on the crystal's structure and ground state.", "The lowest calculated mixture of competing phases rests on the fitted energy of W, with which that metal's compounds are usually off by 0.1 eV for each of its atoms, and seldom by over 0.3. Alloys and other metal-rich compounds of W are left out in r²SCAN+U, and one of them might lower the mixture.", "The magnetic order is undecided, since the lowest states are too close to rank with confidence.", "The gap depends on the order: in r²SCAN+U and on the same k-points, another state, with opposed spins and no net moment, has a gap that is 0.06 eV wider."]}, "run_times": {"this_calculation": ["r²SCAN single point with force-theorem magnetic anisotropy, stopped by an error (18 atoms, 24 k-points, spin-polarised): 25 s on 16 vCPUs (AMD EPYC).", "r²SCAN single point (18 atoms, 24 k-points, spin-polarised): 56 s on 4 vCPUs (Intel Xeon).", "r²SCAN single point (18 atoms, 48 k-points, spin-polarised): 46 s on 16 vCPUs (Intel Xeon).", "pymatgen, Ewald sums of magnetic dipoles: 1 s on 4 vCPUs (AMD EPYC).", "Together these used 23 vCPU-minutes."]}}